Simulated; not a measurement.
{"material": "Im-3m K(110) on P4/mbm Nb₃B₂(100)", "family": "joints between two conductors", "design": {"substrate": "Nb3B2", "film": "K", "fit": 1}, "method": "One abrupt interface between two stoichiometric slabs in vacuum, at 0 K, with the film strained to the substrate. Indices are on the axes of each space group's standard setting. Each crystal was relaxed beforehand in r²SCAN+rVV10 in VASP. The learned potential PET-MAD ranked its faces and endings, and with D3 chose the arrangement, and but for magnetic metals and some other magnets set the film's thinning and inner displacements and each slab's far face, which DFT holds as they are. r²SCAN+rVV10 in our DFT code (PAW, 480 eV, dipole correction) relaxed up to 6 Å on each side of the interface, and the same atoms of each slab alone, for up to three pairs of endings. The values are those of the pair with the highest work of separation less the cost of its two cuts, which is the potential's less what the bare slabs gain in DFT.", "check_against_measurements": {"summary": "The works were compared with published values for 30 pairs. The 6 pairs of solid elements, whose values rest on estimated surface energies, were 0.27 J/m² off (root mean square), but the 24 of a metal on a carbide, nitride or boride, mostly measured as liquid drops and then raised by 28% (the median by which the solid metals' calculated surface energies exceed their liquids' measured surface tensions), were 1.3 J/m² too high on average, and their differences hardly beat predicting none (1.15 against 1.26 J/m²). The work functions of 41 faces, nearly all of elements, were 0.31 eV off, and 0.11 eV too low on average. Works between other compounds, and the distance, are unchecked. About a fifth of the library was added after this comparison: most of its magnets, ordered alloys and semimetals, every crystal of over 24 atoms, and those with Pr, Nd or a noble gas.", "properties": {"work of separation": {"bar": "missed, with an error in a change of 1.18 J/m², against a bar of 0.45 and 1.44 for predicting no change", "least_change_taken_as_resolved": "1.45 J/m²"}, "contact potential": {"bar": "missed, with an error in a change of 0.41 eV, against a bar of 0.30 and 0.82 for predicting no change", "least_change_taken_as_resolved": "0.45 eV"}}}, "warnings": ["Nothing tests how far the two crystals would react in time, or whether this interface could be grown. Other faces, endings or oxygen contents can give very different values."], "caution": "Some of these results are doubtful; see the notes after them.", "substrate": {"formula": "Nb3B2", "space_group": "P4/mbm", "lattice_lengths_A": [6.195, 6.195, 3.289], "face": "(100)", "cells_in_the_ending": 1, "outer_planes_before_relaxing": "Nb, B at 0.5 Å, Nb at 1.1 Å, B at 1.8 Å", "on_the_relaxed_bare_face": "each element's outermost atom lies at a depth of 0.0 Å for Nb and 0.5 Å for B", "bare_work_function_eV": 3.96}, "film": {"formula": "K", "space_group": "Im-3m", "lattice_lengths_A": [5.304, 5.304, 5.304], "face": "(110)", "cells_in_the_ending": 1, "outer_planes_before_relaxing": "K, K at 3.8 Å", "note": "The lattice lengths are the unstrained crystal's, and the bare levels the strained film's.", "bare_work_function_eV": 2.42}, "fit": "5 cells of K(110) on 5 of Nb₃B₂(100), with [1-1-3] along [012], in 101.9 Å² and 120 atoms; the film is strained by +3.8% and −1.3% in the plane and −0.7% along its normal", "values": {"work_of_separation_J_per_m2": 1.0, "shortest_distance_across_A": 3.05, "contact_potential_eV": -1.54}, "standard_errors": {}, "definitions": {"work_of_separation_J_per_m2": "The energy to part the interface into two relaxed slabs, with the film still strained.", "shortest_distance_across_A": "The shortest distance between an atom of the substrate and one of the film.", "contact_potential_eV": "The film's work function less the substrate's, on the bare faces that join."}, "search": ["the learned potential PET-MAD, with D3's dispersion, relaxed 30 placings of 3 pairs of endings, and has a work of separation of 0.79 J/m² for this one", "Nb₃B₂ ends, before relaxing and in one cell of its face, in Nb, B at 0.5 Å, Nb at 1.1 Å, B at 1.8 Å"], "other_endings": ["in the same DFT with Nb₃B₂ ending in B, Nb at 0.5 Å, Nb at 1.3 Å, B at 1.8 Å, which ranks 0.32 J/m² behind: contact potential −2.11 eV and work of separation 1.03 J/m², with a bare work function of 4.53 eV for Nb₃B₂ and K–B nearest across (its joined cell's furthest atom, of K, moved 1.48 Å; less sure, for a rearranged joined cell and a slab that may have changed form)", "in the same DFT with Nb₃B₂ ending in Nb, B at 0.7 Å, Nb at 1.1 Å, Nb at 2.0 Å, which ranks 0.37 J/m² behind: contact potential −1.06 eV and work of separation 0.96 J/m², with a bare work function of 3.47 eV for Nb₃B₂ and K–B nearest across (its joined cell's furthest atom, of K, moved 2.11 Å; less sure, for a rearranged joined cell and a slab that may have changed form)"], "bonding": "shortest distance across 3.05 Å (K–B, the film's atom first); contacts within 1.17 times their covalent radii and 0.7 Å of both atoms' shortest: K–B 3.9 per nm² at 3.05–3.26 Å, K–Nb 10.8 per nm² at 3.28–3.97 Å", "structure": {"cell_A": [[-6.578, 6.195, 0.0], [-9.867, -6.195, 0.0], [0.0, 0.0, 38.4]], "symbols": "Nb B Nb B Nb Nb B Nb B Nb Nb B Nb B Nb Nb B Nb B Nb Nb B Nb B Nb Nb B Nb B Nb Nb B Nb B Nb Nb B Nb B Nb Nb B Nb B Nb Nb B Nb B Nb Nb B Nb B Nb Nb B Nb B Nb Nb B Nb B Nb Nb B Nb B Nb Nb B Nb B Nb Nb B Nb B Nb Nb B Nb B Nb Nb B Nb B Nb Nb B Nb B Nb Nb B Nb B Nb K K K K K K K K K K K K K K K K K K K K", "substrate_atoms": 100, "positions_from_the_learned_potential_A": [[-11.51, 0.94, 6.86], [-6.58, -0.56, 7.35], [-6.58, -3.09, 7.67], [-13.16, 0.74, 8.53], [-4.93, -1.09, 8.95], [-11.51, 2.0, 9.8], [-6.58, -2.45, 10.24], [-13.16, 0.01, 10.91], [-6.58, -3.75, 11.55], [-4.93, -1.99, 12.0], [-11.51, 1.11, 12.88], [-6.58, -0.65, 13.33], [-6.58, -3.09, 13.98], [-13.16, 0.65, 14.65], [-4.93, -1.1, 15.07], [-11.52, 2.01, 15.94], [-6.58, -2.38, 16.36], [-13.14, 0.03, 17.24], [-6.58, -3.65, 17.58], [-4.93, -2.09, 18.03], [-8.22, 0.94, 6.86], [-3.29, -0.56, 7.35], [-9.87, 3.1, 7.67], [-9.87, 0.74, 8.53], [-8.22, 5.1, 8.95], [-8.22, 2.0, 9.8], [-9.87, 3.75, 10.24], [-9.87, 0.01, 10.91], [-9.87, 2.44, 11.55], [-8.22, 4.2, 12.0], [-8.22, 1.11, 12.88], [-3.29, -0.65, 13.34], [-9.87, 3.1, 13.98], [-9.87, 0.65, 14.63], [-8.22, 5.1, 15.08], [-8.22, 2.01, 15.92], [-9.87, 3.83, 16.36], [-9.86, 0.03, 17.17], [-9.87, 2.53, 17.54], [-8.23, 4.06, 18.03], [-4.93, 0.94, 6.86], [-6.58, 5.63, 7.35], [-6.58, 3.1, 7.67], [-6.58, 0.74, 8.53], [-14.8, -1.09, 8.95], [-4.93, 2.0, 9.8], [-6.58, 3.75, 10.24], [-6.58, 0.01, 10.91], [-6.58, 2.44, 11.55], [-4.93, 4.2, 12.0], [-4.93, 1.11, 12.88], [-6.58, 5.54, 13.34], [-6.57, 3.1, 13.98], [-6.58, 0.65, 14.63], [-14.79, -1.1, 15.09], [-4.93, 2.0, 15.94], [-6.58, 3.82, 16.36], [-6.58, 0.03, 17.15], [-6.58, 2.52, 17.54], [-4.95, 4.09, 18.04], [-1.64, 0.94, 6.86], [-13.16, -0.56, 7.35], [-13.16, -3.09, 7.67], [-3.29, 0.74, 8.53], [-11.51, -1.09, 8.95], [-11.51, -4.19, 9.8], [-13.16, -2.45, 10.24], [-3.29, 0.01, 10.91], [-3.29, 2.44, 11.55], [-11.51, -1.99, 12.0], [-1.64, 1.11, 12.88], [-13.16, -0.65, 13.34], [-13.15, -3.09, 13.99], [-3.29, 0.65, 14.64], [-11.51, -1.1, 15.09], [-11.51, -4.2, 15.95], [-13.15, -2.37, 16.39], [-3.3, 0.02, 17.19], [-3.29, 2.52, 17.61], [-11.49, -2.11, 18.05], [-14.8, 0.94, 6.86], [-9.87, -0.56, 7.35], [-9.87, -3.09, 7.67], [-9.87, -5.46, 8.53], [-8.22, -1.09, 8.95], [-8.22, -4.19, 9.8], [-9.87, -2.45, 10.24], [-9.87, -6.19, 10.91], [-9.87, -3.75, 11.55], [-8.22, -1.99, 12.0], [-8.22, -5.09, 12.88], [-9.87, -0.66, 13.33], [-9.87, -3.1, 13.99], [-9.86, -5.54, 14.65], [-8.22, -1.1, 15.08], [-8.22, -4.19, 15.95], [-9.86, -2.38, 16.37], [-9.87, -6.18, 17.2], [-9.85, -3.66, 17.59], [-8.21, -2.04, 18.01], [-10.14, -0.74, 31.54], [-11.12, 1.74, 27.83], [-10.01, -0.98, 24.11], [-10.52, 1.35, 20.24], [-2.9, 1.74, 31.54], [-13.75, -1.97, 27.83], [-3.22, 1.56, 24.45], [-13.26, -1.72, 21.27], [-5.53, -1.97, 31.54], [-6.52, 0.5, 27.83], [-5.62, -2.18, 23.84], [-5.92, 1.13, 20.2], [-14.74, 0.5, 31.54], [-9.15, -3.21, 27.83], [-15.1, 0.58, 24.43], [-8.14, -4.4, 20.13], [-7.5, 2.98, 31.54], [-1.91, -0.73, 27.83], [-7.65, 3.1, 23.86], [-1.85, 0.84, 20.24]], "relaxed_positions_A": [[-11.51, 0.94, 6.86], [-6.58, -0.56, 7.35], [-6.58, -3.09, 7.67], [-13.16, 0.74, 8.53], [-4.93, -1.09, 8.95], [-11.51, 2.0, 9.8], [-6.58, -2.45, 10.24], [-13.16, 0.01, 10.91], [-6.58, -3.75, 11.55], [-4.93, -1.99, 12.0], [-11.51, 1.11, 12.88], [-6.58, -0.65, 13.34], [-6.58, -3.1, 13.98], [-13.16, 0.65, 14.67], [-4.93, -1.08, 15.1], [-11.52, 1.98, 15.97], [-6.58, -2.34, 16.34], [-13.14, 0.05, 17.24], [-6.59, -3.6, 17.58], [-4.94, -2.08, 18.03], [-8.22, 0.94, 6.86], [-3.29, -0.56, 7.35], [-9.87, 3.1, 7.67], [-9.87, 0.74, 8.53], [-8.22, 5.1, 8.95], [-8.22, 2.0, 9.8], [-9.87, 3.75, 10.24], [-9.87, 0.01, 10.91], [-9.87, 2.44, 11.55], [-8.22, 4.2, 12.0], [-8.22, 1.11, 12.88], [-3.29, -0.65, 13.35], [-9.87, 3.1, 13.98], [-9.87, 0.64, 14.66], [-8.22, 5.12, 15.11], [-8.23, 1.98, 15.95], [-9.87, 3.86, 16.34], [-9.87, 0.06, 17.18], [-9.88, 2.59, 17.55], [-8.23, 4.08, 18.04], [-4.93, 0.94, 6.86], [-6.58, 5.63, 7.35], [-6.58, 3.1, 7.67], [-6.58, 0.74, 8.53], [-14.8, -1.09, 8.95], [-4.93, 2.0, 9.8], [-6.58, 3.75, 10.24], [-6.58, 0.01, 10.91], [-6.58, 2.44, 11.55], [-4.93, 4.2, 12.0], [-4.93, 1.11, 12.88], [-6.58, 5.54, 13.35], [-6.58, 3.1, 13.98], [-6.58, 0.65, 14.66], [-14.8, -1.08, 15.11], [-4.93, 1.98, 15.96], [-6.58, 3.86, 16.34], [-6.58, 0.06, 17.17], [-6.59, 2.58, 17.55], [-4.94, 4.12, 18.02], [-1.64, 0.94, 6.86], [-13.16, -0.56, 7.35], [-13.16, -3.09, 7.67], [-3.29, 0.74, 8.53], [-11.51, -1.09, 8.95], [-11.51, -4.19, 9.8], [-13.16, -2.45, 10.24], [-3.29, 0.01, 10.91], [-3.29, 2.44, 11.55], [-11.51, -1.99, 12.0], [-1.64, 1.11, 12.88], [-13.16, -0.65, 13.35], [-13.15, -3.1, 13.99], [-3.29, 0.65, 14.67], [-11.51, -1.08, 15.11], [-11.51, -4.22, 15.98], [-13.15, -2.34, 16.36], [-3.3, 0.05, 17.21], [-3.3, 2.58, 17.59], [-11.5, -2.09, 18.04], [-14.8, 0.94, 6.86], [-9.87, -0.56, 7.35], [-9.87, -3.09, 7.67], [-9.87, -5.46, 8.53], [-8.22, -1.09, 8.95], [-8.22, -4.19, 9.8], [-9.87, -2.45, 10.24], [-9.87, -6.19, 10.91], [-9.87, -3.75, 11.55], [-8.22, -1.99, 12.0], [-8.22, -5.09, 12.88], [-9.87, -0.65, 13.35], [-9.87, -3.1, 13.99], [-9.86, -5.55, 14.67], [-8.23, -1.08, 15.1], [-8.22, -4.22, 15.98], [-9.87, -2.35, 16.35], [-9.87, -6.15, 17.21], [-9.86, -3.61, 17.59], [-8.22, -2.03, 18.01], [-10.19, -0.74, 31.74], [-11.18, 1.74, 28.03], [-10.01, -0.93, 24.17], [-10.43, 1.36, 20.29], [-2.96, 1.74, 31.74], [-13.81, -1.97, 28.03], [-3.19, 1.6, 24.6], [-13.31, -1.69, 21.39], [-5.59, -1.97, 31.74], [-6.58, 0.51, 28.03], [-5.56, -2.09, 23.61], [-6.04, 1.12, 20.29], [-14.8, 0.5, 31.74], [-9.21, -3.21, 28.03], [-14.97, 0.61, 24.59], [-8.1, -4.46, 20.2], [-7.56, 2.98, 31.74], [-1.97, -0.73, 28.03], [-7.64, 3.21, 23.92], [-1.89, 0.86, 20.31]], "largest_force_eV_per_A": 0.036}, "notes_on_the_results": {"warnings": ["The joined cell has rearranged, moving an atom of K in K by 1.7 Å, and another search could end elsewhere.", "In the joined cell, through much of the slab of K, some distances between neighbours have changed by about 0.3 Å beyond any strain, so it may no longer have the structure that is named."]}, "run_times": ["structure search with the learned potential PET-MAD and D3 (120 atoms): 197 s on 16 vCPUs (Intel Xeon).", "r²SCAN+rVV10 relaxation of a slab in our DFT code, 4 runs (20 to 120 atoms): 41 to 1,332 s each on 16 vCPUs (AMD EPYC).", "r²SCAN+rVV10 single point of a slab in our DFT code, 4 runs (20 to 120 atoms): 52 to 1,734 s each on 16 vCPUs (AMD EPYC).", "r²SCAN+rVV10 relaxation of a slab in our DFT code, 3 runs (100 atoms): 74 to 109 s each on 16 vCPUs (AMD EPYC).", "r²SCAN+rVV10 single point of a slab in our DFT code, 3 runs (100 atoms): 49 to 103 s each on 16 vCPUs (AMD EPYC)."]}